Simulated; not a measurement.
{"formula": "La3Ni2Rh2Ge4", "space_group": "Immm", "property": "electric field gradients and quadrupole couplings", "method": {"name": "r²SCAN", "program": "our DFT code", "known_error": "In our tests on 74 crystals, 83 quadrupole couplings of various elements lay typically 10% from the measured ones, and within 25% four times in five, though small ones can be far off."}, "notes": ["The gradients are for atoms at rest. Vzz is the tensor's principal value of largest size. A coupling is the size of eQVzz/h, for the isotope's tabulated quadrupole moment Q (Stone, IAEA, INDC(NDS)-0833, 2021). A site's number counts its element's sites in the structure's order.", "The gradient at Ni is less sure than the known error says. In our repeats of gradients over 0.3 × 10²¹ V/m² that passed our other checks, our DFT code's and VASP's sizes differed by over a quarter at 17 of 48 sites of Ni and 12 of 44 of Ir, against 4% of all others."], "caution": "Some of these results are doubtful; see the notes after them.", "structure": {"cell": {"a": 4.232, "b": 4.215, "c": 24.514}, "sites": [["La", "2a", 0, 0, 0], ["La", "4j", 0.5, 0, 0.3539], ["Rh", "4i", 0, 0, 0.2491], ["Ni", "4j", 0.5, 0, 0.0982], ["Ge", "4i", 0, 0, 0.4473], ["Ge", "4j", 0.5, 0, 0.1958]], "relaxed_in": "r²SCAN", "starting_structure": "a guess, made by putting other elements into a known structure and scaling its cell"}, "values": {"sites": {"La1": {"Vzz_1e21_V_per_m2": 2.03, "asymmetry": 0.76, "Vzz_axis": "along c", "isotope": "139La", "quadrupole_coupling_size_MHz": 10.1, "highest_NQR_line_MHz": 2.03}, "La2": {"Vzz_1e21_V_per_m2": 7.13, "asymmetry": 0.04, "Vzz_axis": "along b", "isotope": "139La", "quadrupole_coupling_size_MHz": 35.5, "highest_NQR_line_MHz": 7.61}, "Rh": {"Vzz_1e21_V_per_m2": 1.3, "asymmetry": 0.15}, "Ni": {"Vzz_1e21_V_per_m2": 5.99, "asymmetry": 0.58, "isotope": "61Ni", "quadrupole_coupling_size_MHz": 23.5, "highest_NQR_line_MHz": 12.4}, "Ge1": {"Vzz_1e21_V_per_m2": 9.04, "asymmetry": 0.35, "isotope": "73Ge", "quadrupole_coupling_size_MHz": 42.8, "highest_NQR_line_MHz": 7.07}, "Ge2": {"Vzz_1e21_V_per_m2": -4.39, "asymmetry": 0.12, "isotope": "73Ge", "quadrupole_coupling_size_MHz": 20.8, "highest_NQR_line_MHz": 3.46}}}, "ground_state": {"method": "r²SCAN", "program": "our DFT code", "energy_above_hull_meV_per_atom": 0, "magnetic_order": "none"}, "notes_on_the_results": {"notes": ["At Rh, Ni, Ge1 and Ge2, a coarser mesh of k-points may change the gradient by up to a quarter, or by 0.04 × 10²¹ V/m² where it is small."]}, "run_times": {"this_property": ["Our DFT code, r²SCAN single point with electric field gradients (11 atoms, 880 k-points): 36 s on 16 vCPUs (Intel Xeon).", "Our DFT code, r²SCAN single point with electric field gradients (11 atoms, 400 k-points): 36 s on 4 vCPUs (AMD EPYC).", "Together these used 12 vCPU-minutes."]}}